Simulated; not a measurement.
{"material": "perovskite KTaO₃, as a (111) film at +2% biaxial strain", "wanted": "its permittivity, soft modes and gap, as a capacitor's dielectric", "series": ["perovskite KTaO₃, as a (hkl) film at +2% biaxial strain: the film's plane changes", "perovskite KTaO₃, as a (111) film under biaxial strain: the strain changes", "perovskite ATaO₃, as a (111) film at +2% biaxial strain: A changes", "perovskite KMO₃, as a (111) film at +2% biaxial strain: M changes"], "method": "Plane-wave PAW DFT in VASP 6.6.1 (a patched build, r10), at 0 K and without spin, in a neutral periodic cell, K₄Ta₄O₁₂. It has a cutoff of 600 eV, mostly the GW potentials, a correction for Pulay stress, and 16 k-points, moved a quarter of a step off Γ. The learned potential PET-MAD searched for distortions from 33 shaken starts, and PBEsol relaxed its lowest 3 minima and went on from the lowest. Each functional relaxed the atoms and the lattice itself, and went on downhill wherever a vibration at Γ was unstable, alone or with a strain, whose stiffness was taken from the learned potential. So only distortions with this cell's period were tried. The film is a bulk cell with no surfaces, which can stretch and shear out of its plane. Its strain is counted from the stress-free cell's lattice in the same functional, made cubic at its own volume, and is positive in tension. Force constants are by central differences: along all 57 directions in PBEsol, and along the soft and polar ones (12 in r²SCAN+rVV10 and 15 in the LDA) in the others, with PBEsol's between the rest. Optical permittivities and Born charges are by perturbation theory, which VASP doesn't have for meta-GGAs. So each permittivity that is labelled r²SCAN+rVV10 has that functional's structure and forces, but PBEsol's optical part and Born charges on that structure. For fields of 1 MV/cm, the atoms are relaxed at fixed strain under the field's forces on their zero-field Born charges, with the symmetry that the field leaves. Gaps are on a finer mesh through Γ. A hybrid's is for the r²SCAN+rVV10 structure, as PBEsol's gap there plus the hybrid's change from it on a coarse mesh. The dielectric-dependent hybrid is PBE0 with its share of exact exchange set to 1 over PBEsol's mean optical permittivity there.", "definitions": "Permittivities are relative and at fixed strain, for one domain with classical ions at 0 K, and have no part from moving walls, hopping defects or carriers. a, b and c are the conventional axes of the ideal perovskite structure, as this cell deforms them. Where it shears them, values along a, b and c are along the three perpendicular directions that lie nearest to them. A mean is a third of the trace. A numerical range is for every force constant being 0.1 eV/Å² stiffer or softer, and a permittivity is given as over a value where a direction that carries a dipole is too flat to resolve. The permittivity between two fields is the change in electric displacement over the change in field, each applied to the relaxed cell. An axis's soft mode is the lowest transverse vibration that gives at least a tenth of the ions' permittivity along it, or else the one that gives most. Where several give about a tenth, a slight change in the forces can change which that is. Even with no strain, a film's plane can split equal vibrations, and so their share. A negative frequency is an imaginary one. A polar distortion is one that allows a polarisation which the ions on their ideal sites wouldn't, and may be only a dopant's off-centring. Shifts are from the nearest ideal sites, less the anions' mean shift. Their polarisation has no part from the electrons, and includes that of the atoms that move around a dopant or vacancy, which isn't ferroelectricity. Space groups hold within 0.012 Å, and coordinations are Hoppe's effective ones. A cell's framework is the bonds of the cations on Ta's sites, up to 1.3 times each one's mean length. The cell counts as its phase while it keeps most of the ideal framework's bonds, gains few others, and keeps roughly its shape, so it may be tilted, distorted, or rebuilt around a dopant.", "known_errors": ["Against measurements, where the first method is judged by marks that were set beforehand. In these checks alone, a cell with any polar distortion counts as having a 1/ε of 0, since none of the measured crystals is ferroelectric.", "1/ε of titanates and KTaO₃ at room temperature, in r²SCAN+rVV10, PBEsol and the LDA: 5 values are off by a mean 46%, 61% and 32%, or with signs −43%, −61% and −12% (mark 20%). That misses. Scored again afterwards, with each polar cell's own permittivity: 5 values are off by a mean 36%, 42% and 32%, or with signs −33%, −41% and −12%.", "1/ε of rutile, titanates and BaZrO₃ under 50 K, in r²SCAN+rVV10, PBEsol and the LDA: 6 values are off by a mean 32%, 49% and 31%, or with signs −27%, −49% and −2.7% (mark 20%). That misses.", "1/ε between undoped oxides or their axes, in r²SCAN+rVV10, PBEsol and the LDA: 20 changes are off by 23%, 24% and 26% of their mean size (mark 50%); the sign is right in 20, 20 and 20 of 20 (mark 80%). That passes. Scored again afterwards, with each polar cell's own permittivity: 20 changes are off by 24%, 26% and 26% of their mean size; the sign is right in 20, 19 and 20 of 20.", "Whether a crystal, alloy or strained film is ferroelectric when cold, in r²SCAN+rVV10, PBEsol and the LDA: it's right in 17, 15 and 17 of 19 (mark 80%). That passes.", "Anatase's soft mode under strain, with no measurement on strained rutile, in r²SCAN+rVV10, PBEsol and the LDA: 3 changes are off by 113%, 121% and 62% of their mean size (mark 50%); the sign is right in 3, 3 and 3 of 3 (mark 100%). That misses.", "SrTiO₃'s permittivity between ±1 MV/cm at room temperature, from a fit that is probably extrapolated, and which of two directions in rutile a field lowers more, in r²SCAN+rVV10, PBEsol and the LDA: 1 value is off by 39%, 54% and 17%, or with signs 39%, 54% and 17% (mark 30%); the sign is right in 1, 1 and 1 of 1 (mark 100%). That misses.", "Undoped oxides' soft modes at room temperature, in r²SCAN+rVV10, PBEsol and the LDA: 11 values are off by a mean 17%, 27% and 15%, or with signs −14%, −27% and −9% (mark 15%). That misses.", "Lattice constants from rutile to RuO₂, IrO₂ and SnO₂, in r²SCAN+rVV10, PBEsol and the LDA: 6 changes are off by 10%, 17% and 16% of their mean size (mark 20%); the sign is right in 6, 6 and 6 of 6 (mark 100%). That passes.", "Undoped oxides' lattice constants at room temperature, in r²SCAN+rVV10, PBEsol and the LDA: 12 values are off by a mean 0.2%, 0.3% and 1.2%, or with signs −0.2%, −0.3% and −1.2% (mark 0.5%). That passes.", "Undoped oxides' optical permittivity, which for the first method is PBEsol's on its structure, in r²SCAN+rVV10, PBEsol and the LDA: 7 values are off by a mean 15%, 16% and 15%, or with signs 15%, 16% and 15% (mark 10%). That misses.", "Undoped oxides' gaps, mostly optical ones, in HSE06, the dielectric-dependent hybrid, r²SCAN+rVV10, PBEsol and the LDA: 18 values are off by a mean 8%, 6%, 29%, 42% and 40%, or with signs −2.6%, 3.0%, −29%, −42% and −40% (mark 10%); 11 changes are off by 38%, 20%, 38%, 48% and 43% of their mean size (mark 50%); the sign is right in 10, 11, 10, 9 and 10 of 11 (mark 80%). That passes.", "A ferroelectric cell's permittivity is that of one frozen domain. So a dopant or strain that makes it more polar can lower it here, and yet raise it at room temperature, by bringing the Curie point nearer. No such permittivity has a check against measurements.", "A finer k-mesh moved a soft mode's force constant by up to 0.1 eV/Å² in rutile, anatase and SrTiO₃, which is about 3% of a permittivity of 100, and 30% of one of 1,000. Equivalent axes can differ by as much. Four cases were repeated whole on finer meshes, which moved their gaps by under 1%.", "In the first 63 repeats in Quantum ESPRESSO, with other potentials, PBEsol's 1/ε differed by a median 3%. Soft crystals differed more: KTaO₃'s permittivity was about 330 here and 2,500 there, and BaO's 109 and 75.", "The learned potential slightly favours polar forms. Of the first 135 cells that were searched again from another seed, two ended lower, by 1 and 4 meV per formula unit. "], "doubts": ["Some of these results are doubtful; see the notes after them."], "optical_permittivity_along_a_b_c": {"PBEsol on the r²SCAN+rVV10 structure": [5.39, 5.39, 5.33], "PBEsol": [5.36, 5.36, 5.3]}, "normal to the film": {"static_permittivity's_numerical_range": {"r²SCAN+rVV10": [137, 150], "PBEsol": [117, 127]}}, "its_share_of_the_ions'_permittivity": {"r²SCAN+rVV10": [0.66, 0.66, 0.86], "PBEsol": [0.63, 0.63, 0.74]}, "the_cell's_lowest_and_highest_optical_vibration_per_cm": {"PBEsol": [56, 888]}, "gap_eV": {"r²SCAN+rVV10": 2.59, "PBEsol": 2.13, "HSE06": 3.55, "dielectric-dependent hybrid": 3.75}, "dielectric-dependent_hybrid's_share_of_exact_exchange": 0.186, "space_group": {"r²SCAN+rVV10": "Cm, with a polar distortion", "PBEsol": "Cm, with a polar distortion", "LDA": "Cm, with a polar distortion"}, "a_b_c_A": {"r²SCAN+rVV10": [4.016, 4.016, 4.021], "PBEsol": [4.02, 4.02, 4.026]}, "angles_deg": {"r²SCAN+rVV10": [91.2, 91.2, 91.3], "PBEsol": [91.2, 91.2, 91.3]}, "volume_per_formula_unit_A3": {"r²SCAN+rVV10": 64.79, "PBEsol": 65.01}, "as_a_film": {"normal_along_a_b_c": [0.58, 0.58, 0.58], "energy_over_the_stress-free_cell_meV_per_formula_unit": {"r²SCAN+rVV10": 57.5, "PBEsol": 53.4}}, "what_explains_them_in_r²SCAN+rVV10": {"by_element": {"K": {"shortest_bond_A": 2.775, "coordination": 11.9, "largest_shift_A": 0.05}, "Ta": {"shortest_bond_A": 1.951, "coordination": 5.9, "largest_shift_A": 0.08}, "O": {"largest_shift_A": 0.0}}, "framework's_bonds": {"ideal": 24, "lost": 0, "new": 0}, "valence_edge": {"elements'_shares": {"O": 1.0}}, "conduction_edge": {"elements'_shares": {"Ta": 0.92, "O": 0.05}}}, "changes": {"from": "perovskite KTaO₃, as a (111) film at 0% biaxial strain", "1000 over the static permittivity normal to the film": {"r²SCAN+rVV10": 2.5, "PBEsol": 5.0, "methods_agree_on_the_sign": "no"}, "the gap, in eV": {"r²SCAN+rVV10": -0.03, "PBEsol": 0.01, "HSE06": -0.03, "dielectric-dependent hybrid": -0.01, "methods_agree_on_the_sign": "too close to tell"}}, "r²SCAN+rVV10_structure": {"cell_A": [[3.969, 3.969, -0.083], [4.062, -4.062, 0.0], [0.093, 0.093, -8.04]], "fractional_positions": {"K": "0.0025 0.0000 0.5019; 0.0025 0.0000 0.0019; 0.5025 0.5000 0.5019; 0.5025 0.5000 0.0019", "Ta": "0.0065 0.5000 0.7548; 0.0065 0.5000 0.2548; 0.5065 0.0000 0.7548; 0.5065 0.0000 0.2548", "O": "0.9969 0.5000 0.4975; 0.9969 0.5000 0.9975; 0.2470 0.2505 0.7479; 0.4969 0.0000 0.4975; 0.2470 0.2505 0.2479; 0.4969 0.0000 0.9975; 0.2470 0.7495 0.7479; 0.2470 0.7495 0.2479; 0.7470 0.2495 0.7479; 0.7470 0.7505 0.7479; 0.7470 0.2495 0.2479; 0.7470 0.7505 0.2479"}}, "notes_on_the_results": {"doubts": ["The functionals differ more than twofold on the static permittivity normal to the film.", "The functionals differ more than twofold on the polarisation of its ions' shifts, so their static permittivities are for different states.", "In r²SCAN+rVV10 and PBEsol a field of 1 MV/cm seems to switch the cell to another polarisation or form, which may even lie slightly lower, so the permittivity between the fields includes that jump, and may not be reversible.", "In r²SCAN+rVV10, PBEsol and the LDA the cell is polar, so its permittivity may be a frozen ferroelectric's, and far from that at room temperature."]}, "run_times": ["a search with the learned potential PET-MAD, 2 runs (20 atoms): 86 to 94 s each on 16 vCPUs (AMD EPYC).", "PBEsol relaxation in VASP, 6 runs (20 atoms): 148 to 516 s each on 16 vCPUs (AMD EPYC, Intel Xeon).", "PBEsol forces on displaced atoms in VASP, 3 runs (20 atoms): 520 to 833 s each on 16 vCPUs (AMD EPYC).", "r²SCAN+rVV10 relaxation in VASP, 2 runs (20 atoms): 415 to 527 s each on 16 vCPUs (AMD EPYC, Intel Xeon).", "PBEsol permittivity and Born charges by perturbation theory in VASP, 3 runs (20 atoms): 428 to 609 s each on 16 vCPUs (AMD EPYC, Intel Xeon).", "r²SCAN+rVV10 forces on displaced atoms in VASP, 4 runs (20 atoms): 503 to 773 s each on 16 vCPUs (AMD EPYC, Intel Xeon).", "r²SCAN+rVV10 relaxation under constant forces in VASP, 4 runs (20 atoms): 480 to 1,221 s each on 16 vCPUs (AMD EPYC).", "r²SCAN+rVV10 levels on a fine mesh in VASP (20 atoms): 314 s on 16 vCPUs (AMD EPYC).", "PBEsol relaxation under constant forces in VASP, 2 runs (20 atoms): 420 to 485 s each on 16 vCPUs (AMD EPYC, Intel Xeon).", "PBEsol levels on a fine mesh in VASP, 3 runs (20 atoms): 169 to 189 s each on 16 vCPUs (AMD EPYC).", "LDA relaxation in VASP, 2 runs (20 atoms): 273 to 279 s each on 16 vCPUs (AMD EPYC, Intel Xeon).", "LDA forces on displaced atoms in VASP, 4 runs (20 atoms): 144 to 494 s each on 16 vCPUs (AMD EPYC).", "LDA permittivity and Born charges by perturbation theory in VASP (20 atoms): 370 s on 16 vCPUs (Intel Xeon).", "LDA relaxation under constant forces in VASP, 2 runs (20 atoms): 308 to 353 s each on 16 vCPUs (AMD EPYC).", "LDA levels on a fine mesh in VASP (20 atoms): 153 s on 16 vCPUs (AMD EPYC).", "HSE06 single point in VASP, 2 runs (20 atoms): 420 to 695 s each on 32 vCPUs (AMD EPYC).", "dielectric-dependent hybrid single point in VASP (20 atoms): 396 s on 32 vCPUs (AMD EPYC)."]}